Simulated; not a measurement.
{"formula": "BaRuIrGe2", "space_group": "I-4m2", "property": "relaxed structure and formation energy", "method": {"name": "r²SCAN", "program": "our DFT code", "known_error": "On alloys and other crystals with few anions or none in our tests, it missed measured formation enthalpies by 0.05 eV per atom and volumes by 1.5% on average. Its competing phases and elements may have used one too. Put on one zero, their energies agreed within 0.13 meV per atom in nine of ten, but about one magnetic run in fifty ended in another state."}, "notes": ["A learned potential took the relaxation's first steps, and DFT finished it. No distortion of lower symmetry was looked for, except any that an order of spins or orbitals brings, so the crystal may be unstable against one.", "The values with spin–orbit coupling rest on a further run, with no atom moved. All the others leave it out. In our tests on six compounds, our DFT code and VASP differed by 0.01 eV per atom on average in the coupling's effect on the formation energy.", "The hull is built from a list of measured and predicted phases of these elements, in the same method. Most of those were relaxed by a learned potential and then loosely by DFT, which in a few left the potential's cell as it was.", "In our tests the cohesive energies of 22 transition metals missed by 0.4 eV per atom on average, and a compound carries its elements' errors in proportion.", "The states at the Fermi level are averaged over about 0.1 eV.", "The formation energy is relative to bcc Ba, hcp Ru, fcc Ir and diamond Ge.", "Our list of phases has no other structure of this formula, so none was compared."], "values": {"formation_energy_eV_per_atom": -0.626, "energy_above_hull_meV_per_atom": 0, "cohesive_energy_eV_per_atom": 5.27, "band_gap_eV": 0.0, "states_at_fermi_level_per_eV_per_atom": 0.37, "unenhanced_sommerfeld_coefficient_mJ_per_K2_per_mol_of_atoms": 0.87, "density_g_per_cm3": 9.09, "volume_Å3_per_atom": 21.04, "magnetic_order": "none", "formation_energy_with_spin_orbit_eV_per_atom": -0.616, "band_gap_with_spin_orbit_eV": 0.0, "states_at_fermi_level_with_spin_orbit_per_eV_per_atom": 0.38, "dimensions_of_bonding": 3, "is_polar": false, "nearest_neighbours_Å": {"Ir–Ge": 2.44, "Ru–Ge": 2.44, "Ba–Ge": 3.48}, "neighbours": {"Ba": "8 Ge at 3.48 Å, 4 Ru at 3.57 Å and 4 Ir at 3.57 Å [2 more Ge at 4.01 Å]", "Ru": "4 Ge at 2.44 Å, 4 Ir at 3.03 Å and 4 Ba at 3.57 Å", "Ir": "4 Ge at 2.44 Å, 4 Ru at 3.03 Å and 4 Ba at 3.57 Å", "Ge": "2 Ru at 2.44 Å, 2 Ir at 2.44 Å, 1 Ge at 3.40 Å and 4 Ba at 3.48 Å [1 more Ba at 4.01 Å]"}, "lowest_mixture_of_other_formulas": [{"formula": "BaIr2Ge2", "space_group": "P2_1/c", "share_of_atoms": 0.5, "formation_energy_eV_per_atom": -0.701, "structure_is_by_analogy": true}, {"formula": "BaRu2Ge2", "space_group": "Fddd", "share_of_atoms": 0.5, "formation_energy_eV_per_atom": -0.538, "structure_is_from": "the Materials Project"}], "energy_above_that_mixture_meV_per_atom": -7}, "structure": {"cell": {"a": 4.291, "c": 11.427}, "sites": [["Ba", "2a", 0, 0, 0], ["Ru", "2c", 0, 0.5, 0.25], ["Ir", "2d", 0, 0.5, 0.75], ["Ge", "4e", 0, 0, 0.3512]], "relaxed_in": "r²SCAN", "before_relaxation": {"source": "a calculated one from the Alexandria database", "space_group": "I-4m2", "cell": {"a": 4.328, "c": 11.431}, "sites": [["Ba", "2a", 0, 0, 0], ["Ru", "2c", 0, 0.5, 0.25], ["Ir", "2d", 0, 0.5, 0.75], ["Ge", "4e", 0, 0, 0.3531]]}}, "notes_on_the_results": {"notes": ["The relaxed crystal is itself among the listed phases, one from Alexandria.", "No lower state came from starting with parallel or opposed spins."]}, "run_times": {"relaxation_and_ground_state": ["The learned potential PET-MAD, first guess at the structure, which DFT may not use (5 atoms): 19 s on 4 vCPUs (AMD EPYC).", "Our DFT code, r²SCAN single point, 8 runs: from 8 s (5 atoms, 288 k-points, light settings) to 39 s (10 atoms, 144 k-points, spin-polarised, light settings) on 4 vCPUs (AMD EPYC), summing to 2.3 min.", "Our DFT code, r²SCAN single point (10 atoms, 144 k-points, spin-polarised, light settings): 18 s on 16 vCPUs (AMD EPYC).", "Our DFT code, r²SCAN relaxation (5 atoms, 400 k-points, 5 steps): 19 s on 4 vCPUs (AMD EPYC).", "Our DFT code, r²SCAN single point with band energies (5 atoms, 512 k-points, bands at 184 k-points): 25 s on 4 vCPUs (AMD EPYC).", "Our DFT code, r²SCAN single point with density of states (5 atoms, 243 k-points, 1,944-point k-mesh for the density of states): 23 s on 4 vCPUs (AMD EPYC).", "Our DFT code, r²SCAN+SOC single point with density of states (5 atoms, 243 k-points, 1,944-point k-mesh for the density of states): 21 s on 16 vCPUs (AMD EPYC).", "Together these used 25 vCPU-minutes."]}}